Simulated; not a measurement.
{"material": "amorphous Fe₇₅B₂₀Ni₅", "nominal_atomic_percent": {"B": 20.0, "Fe": 75.0, "Ni": 5.0}, "how_its_cells_were_made": "The learned potential PET-OMat-S 1.0 cooled 4 melts of about 100 atoms (starting temperature 2500 to 2600 K) at 70 to 72 K/ps, with its pressure corrected to DFT's, to 45% of their starting temperature, and then to 300 K in a few ps. VASP, in r²SCAN at one k-point, with collinear spin from a ferromagnetic start, then relaxed each glass's atoms and volume at 0 K. So fast a quench leaves more disorder than a real glass has, and the composition may really crystallise or unmix.", "cell": "Number 1 of 4. One cell's values scatter about the glass's.", "atoms_in_the_cell": {"B": 20, "Fe": 75, "Ni": 5}, "structure": {"method": "A learned potential's quench, relaxed in r²SCAN by VASP.", "cubic_cell_side_angstrom": 10.159, "positions_angstrom": {"B": [[6.38, 9.16, 1.95], [0.65, 4.46, 3.49], [9.08, 0.83, 2.93], [1.13, 2.46, 9.8], [3.15, 10.07, 0.9], [6.34, 1.91, 1.7], [1.04, 8.3, 9.51], [5.05, 6.56, 2.89], [4.67, 8.73, 5.82], [3.96, 5.45, 8.74], [6.25, 3.04, 8.06], [7.59, 8.79, 7.73], [3.66, 4.84, 5.59], [3.1, 1.89, 6.27], [1.68, 9.13, 3.19], [6.3, 6.57, 0.3], [6.14, 1.74, 5.09], [3.21, 3.91, 1.6], [4.5, 0.51, 8.63], [1.32, 7.16, 8.13]], "Fe": [[5.18, 1.58, 6.97], [0.11, 2.38, 3.82], [8.22, 1.62, 4.74], [2.08, 5.74, 4.43], [6.73, 5.31, 2.04], [5.89, 4.76, 9.34], [6.74, 9.97, 5.89], [9.74, 1.64, 8.52], [6.31, 0.63, 3.27], [8.84, 7.87, 5.94], [6.43, 7.58, 5.91], [1.09, 7.46, 6.06], [9.8, 1.47, 0.94], [0.37, 7.45, 3.36], [9.36, 3.65, 10.09], [1.81, 5.62, 1.84], [4.56, 0.44, 4.92], [3.9, 3.64, 7.41], [10.04, 5.6, 7.24], [9.13, 9.54, 9.63], [2.41, 5.52, 7.33], [4.15, 4.76, 3.24], [7.87, 7.65, 1.67], [2.32, 3.28, 3.36], [6.23, 3.13, 3.5], [3.38, 7.64, 7.25], [4.25, 1.99, 2.75], [2.54, 1.68, 8.35], [3.11, 7.36, 2.93], [8.04, 4.21, 8.14], [1.6, 0.84, 2.25], [6.84, 8.56, 9.9], [4.14, 6.76, 5.07], [3.23, 10.07, 6.87], [1.99, 8.47, 1.24], [1.06, 9.35, 7.68], [9.01, 10.07, 6.84], [1.28, 0.24, 9.97], [6.02, 5.41, 4.51], [7.73, 0.29, 1.27], [9.38, 7.59, 8.38], [3.74, 9.79, 2.8], [6.65, 3.53, 5.99], [5.2, 0.43, 0.67], [8.09, 9.19, 3.79], [0.95, 3.46, 1.5], [5.44, 9.03, 7.78], [7.99, 6.72, 3.86], [7.29, 2.51, 10.0], [2.72, 8.75, 4.92], [2.33, 1.09, 4.49], [1.77, 3.6, 5.63], [0.98, 3.57, 7.96], [9.41, 3.36, 6.15], [4.3, 5.71, 0.94], [5.23, 5.57, 6.97], [6.78, 0.54, 8.73], [7.13, 6.78, 8.14], [9.92, 9.33, 1.97], [4.78, 8.08, 1.21], [0.63, 5.44, 9.61], [9.38, 5.28, 2.07], [2.6, 6.78, 9.73], [8.25, 4.22, 4.08], [4.29, 2.99, 5.01], [5.53, 8.37, 3.75], [7.85, 5.56, 6.13], [2.75, 4.08, 9.73], [8.22, 5.87, 10.09], [8.23, 2.71, 2.2], [0.18, 9.93, 4.49], [5.23, 3.45, 1.11], [3.02, 1.95, 0.67], [3.31, 9.14, 9.27], [0.88, 1.38, 6.36]], "Ni": [[4.83, 2.36, 9.25], [4.92, 7.13, 9.11], [7.76, 1.92, 7.18], [9.94, 5.64, 4.89], [10.1, 7.29, 0.75]]}}, "density": {"method": "The volume that VASP's r²SCAN gave after the learned potential's quench.", "known_error": "Against 31 measured amorphous metals it was 3% high on average, and its root-mean-square error in a change was 9%.", "g_per_cm3": 7.44}}